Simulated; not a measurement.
{"series": "Core levels after adsorption of the secondary amines on bare Mo(110)", "what_changes": "the alkyl groups", "about": "These values are gathered from the members' own records, and the series may have further members that aren't given here. A pair of members is compared in the methods that have both. The methods disagree on it if two put it in opposite orders, each by more than any stated margin, and it's otherwise too close to tell if one is within that margin. Signs are counted likewise. A percentage is null where the mean size is within the margin. Agreement between methods doesn't show that they're right.", "quantities": [{"quantity": "N 1s binding energy from the Fermi level, in eV", "methods_and_checks": ["Plane-wave PAW DFT in VASP 6.6.1, as the difference of total energies with and without a core hole, corrected on a surface for the hole's periodic images. Each functional takes the same structure, which r²SCAN+rVV10 in our DFT code relaxed, mostly from a learned potential's proposal. Each element's binding energies are tied to one measured line, so the functionals' agreement on their size shows little, and it's their changes between members that test them. The runs have a frozen core, and on our test molecules r²SCAN's 2p shifts of Al, Si, P and S were on average 6 to 7% larger than all-electron PySCF's, by up to 0.6 eV, and some metals' were off by as large a share or more. A small shift whose initial- and final-state parts nearly cancel can be off by a larger one. A member with unlike atoms of an element gives the sort that its note names. Unless the quantity names an element, that atom can be of another element from one member to the next, as the one that binds comes first. Outside metals each face has its own zero, its vacuum level, so a change of binding energy between faces includes that of their potentials, and spectra wouldn't show it as it stands. Members can differ in their site and coverage, and their own records have the known errors."], "members": [{"member": "HNMe2", "note": "1s of N in HNMe2, bonded to H and 2 C, and to Mo of the surface; its sort is unchecked against measurements", "r²SCAN": 400.08, "RPBE": 400.08, "PBEsol": 400.1}, {"member": "HNEtMe", "note": "1s of N in HNEtMe, bonded to H and 2 C, and to Mo of the surface; its sort is unchecked against measurements", "r²SCAN": 399.9, "RPBE": 399.91, "PBEsol": 399.95}, {"member": "HNEt2", "note": "1s of N in HNEt2, bonded to H and 2 C, and to Mo of the surface; its sort is unchecked against measurements", "r²SCAN": 399.84, "RPBE": 399.85, "PBEsol": 399.87}], "agreement": {"margin": 0.1, "all methods": {"on_each_member's_sign": {"agree": 3, "disagree": 0}, "on_each_pair's_order": {"agree": 2, "disagree": 0, "too_close_to_tell": 1}}, "RPBE against r²SCAN": {"on_each_member's_sign": {"agree": 3, "disagree": 0}, "on_each_pair's_order": {"agree": 2, "disagree": 0, "too_close_to_tell": 1}, "mean_difference": 0.00667, "mean_absolute_difference_as_percent_of_the_mean_size": 0.0, "mean_absolute_difference_in_changes_between_members_as_percent_of_their_mean_size": 4.2}, "PBEsol against r²SCAN": {"on_each_member's_sign": {"agree": 3, "disagree": 0}, "on_each_pair's_order": {"agree": 2, "disagree": 0, "too_close_to_tell": 1}, "mean_difference": 0.0333, "mean_absolute_difference_as_percent_of_the_mean_size": 0.0, "mean_absolute_difference_in_changes_between_members_as_percent_of_their_mean_size": 12.5}}}, {"quantity": "shift of the named atom's line from the free molecule's, in eV", "methods_and_checks": ["Plane-wave PAW DFT in VASP 6.6.1, as the difference of total energies with and without a core hole, corrected on a surface for the hole's periodic images. Each functional takes the same structure, which r²SCAN+rVV10 in our DFT code relaxed, mostly from a learned potential's proposal. Each element's binding energies are tied to one measured line, so the functionals' agreement on their size shows little, and it's their changes between members that test them. The runs have a frozen core, and on our test molecules r²SCAN's 2p shifts of Al, Si, P and S were on average 6 to 7% larger than all-electron PySCF's, by up to 0.6 eV, and some metals' were off by as large a share or more. A small shift whose initial- and final-state parts nearly cancel can be off by a larger one. A member with unlike atoms of an element gives the sort that its note names. Unless the quantity names an element, that atom can be of another element from one member to the next, as the one that binds comes first. Outside metals each face has its own zero, its vacuum level, so a change of binding energy between faces includes that of their potentials, and spectra wouldn't show it as it stands. Members can differ in their site and coverage, and their own records have the known errors."], "members": [{"member": "HNMe2", "note": "1s of N in HNMe2, bonded to H and 2 C, and to Mo of the surface; counted from free HNMe2's N bonded to H and 2 C; its sort is unchecked against measurements", "r²SCAN": -0.15, "RPBE": -0.31, "PBEsol": -0.13}, {"member": "HNEtMe", "note": "1s of N in HNEtMe, bonded to H and 2 C, and to Mo of the surface; counted from free HNEtMe's N bonded to H and 2 C; its sort is unchecked against measurements", "r²SCAN": -0.1, "RPBE": -0.26, "PBEsol": -0.06}, {"member": "HNEt2", "note": "1s of N in HNEt2, bonded to H and 2 C, and to Mo of the surface; counted from free HNEt2's N bonded to H and 2 C; its sort is unchecked against measurements", "r²SCAN": 0.03, "RPBE": -0.11, "PBEsol": 0.07}], "agreement": {"margin": 0.1, "all methods": {"on_each_member's_sign": {"agree": 1, "disagree": 0, "too_close_to_tell": 2}, "on_each_pair's_order": {"agree": 2, "disagree": 0, "too_close_to_tell": 1}}, "RPBE against r²SCAN": {"on_each_member's_sign": {"agree": 1, "disagree": 0, "too_close_to_tell": 2}, "on_each_pair's_order": {"agree": 2, "disagree": 0, "too_close_to_tell": 1}, "mean_difference": -0.153, "mean_absolute_difference_as_percent_of_the_mean_size": null, "mean_absolute_difference_in_changes_between_members_as_percent_of_their_mean_size": 11.1}, "PBEsol against r²SCAN": {"on_each_member's_sign": {"agree": 1, "disagree": 0, "too_close_to_tell": 2}, "on_each_pair's_order": {"agree": 2, "disagree": 0, "too_close_to_tell": 1}, "mean_difference": 0.0333, "mean_absolute_difference_as_percent_of_the_mean_size": null, "mean_absolute_difference_in_changes_between_members_as_percent_of_their_mean_size": 11.1}}}, {"quantity": "C 1s binding energy from the Fermi level, in eV", "methods_and_checks": ["Plane-wave PAW DFT in VASP 6.6.1, as the difference of total energies with and without a core hole, corrected on a surface for the hole's periodic images. Each functional takes the same structure, which r²SCAN+rVV10 in our DFT code relaxed, mostly from a learned potential's proposal. Each element's binding energies are tied to one measured line, so the functionals' agreement on their size shows little, and it's their changes between members that test them. The runs have a frozen core, and on our test molecules r²SCAN's 2p shifts of Al, Si, P and S were on average 6 to 7% larger than all-electron PySCF's, by up to 0.6 eV, and some metals' were off by as large a share or more. A small shift whose initial- and final-state parts nearly cancel can be off by a larger one. A member with unlike atoms of an element gives the sort that its note names. Unless the quantity names an element, that atom can be of another element from one member to the next, as the one that binds comes first. Outside metals each face has its own zero, its vacuum level, so a change of binding energy between faces includes that of their potentials, and spectra wouldn't show it as it stands. Members can differ in their site and coverage, and their own records have the known errors."], "members": [{"member": "HNMe2", "note": "1s of C in HNMe2, bonded to 3 H and N; its sort is unchecked against measurements", "r²SCAN": 285.89, "RPBE": 285.84, "PBEsol": 285.74}, {"member": "HNEtMe", "note": "1s of C in HNEtMe, bonded to 3 H and N; its sort is unchecked against measurements", "r²SCAN": 285.86, "RPBE": 285.81, "PBEsol": 285.73}, {"member": "HNEt2", "note": "1s of C in HNEt2, bonded to 2 H, N and C; its sort is unchecked against measurements", "r²SCAN": 286.05, "RPBE": 286.01, "PBEsol": 285.94}], "agreement": {"margin": 0.1, "all methods": {"on_each_member's_sign": {"agree": 3, "disagree": 0}, "on_each_pair's_order": {"agree": 2, "disagree": 0, "too_close_to_tell": 1}}, "RPBE against r²SCAN": {"on_each_member's_sign": {"agree": 3, "disagree": 0}, "on_each_pair's_order": {"agree": 2, "disagree": 0, "too_close_to_tell": 1}, "mean_difference": -0.0467, "mean_absolute_difference_as_percent_of_the_mean_size": 0.0, "mean_absolute_difference_in_changes_between_members_as_percent_of_their_mean_size": 5.3}, "PBEsol against r²SCAN": {"on_each_member's_sign": {"agree": 3, "disagree": 0}, "on_each_pair's_order": {"agree": 2, "disagree": 0, "too_close_to_tell": 1}, "mean_difference": -0.13, "mean_absolute_difference_as_percent_of_the_mean_size": 0.0, "mean_absolute_difference_in_changes_between_members_as_percent_of_their_mean_size": 21.1}}}, {"quantity": "shift from the substrate's own line, of a surface atom that the species has changed, in eV", "methods_and_checks": ["Plane-wave PAW DFT in VASP 6.6.1, as the difference of total energies with and without a core hole, corrected on a surface for the hole's periodic images. Each functional takes the same structure, which r²SCAN+rVV10 in our DFT code relaxed, mostly from a learned potential's proposal. Each element's binding energies are tied to one measured line, so the functionals' agreement on their size shows little, and it's their changes between members that test them. The runs have a frozen core, and on our test molecules r²SCAN's 2p shifts of Al, Si, P and S were on average 6 to 7% larger than all-electron PySCF's, by up to 0.6 eV, and some metals' were off by as large a share or more. A small shift whose initial- and final-state parts nearly cancel can be off by a larger one. A member with unlike atoms of an element gives the sort that its note names. Unless the quantity names an element, that atom can be of another element from one member to the next, as the one that binds comes first. Outside metals each face has its own zero, its vacuum level, so a change of binding energy between faces includes that of their potentials, and spectra wouldn't show it as it stands. Members can differ in their site and coverage, and their own records have the known errors."], "members": [{"member": "HNMe2", "note": "3d5/2 of surface Mo bonded to 10 Mo, and to N of the species; its sort is unchecked against measurements", "r²SCAN": -0.05, "RPBE": -0.09, "PBEsol": -0.08}, {"member": "HNEtMe", "note": "3d5/2 of surface Mo bonded to 10 Mo, and to N of the species; its sort is unchecked against measurements", "r²SCAN": -0.06, "RPBE": -0.09, "PBEsol": -0.08}, {"member": "HNEt2", "note": "3d5/2 of surface Mo bonded to 10 Mo, and to N of the species; its sort is unchecked against measurements", "r²SCAN": -0.06, "RPBE": -0.1, "PBEsol": -0.09}], "agreement": {"margin": 0.1, "all methods": {"on_each_member's_sign": {"agree": 0, "disagree": 0, "too_close_to_tell": 3}, "on_each_pair's_order": {"agree": 0, "disagree": 0, "too_close_to_tell": 3}}, "RPBE against r²SCAN": {"on_each_member's_sign": {"agree": 0, "disagree": 0, "too_close_to_tell": 3}, "on_each_pair's_order": {"agree": 0, "disagree": 0, "too_close_to_tell": 3}, "mean_difference": -0.0367, "mean_absolute_difference_as_percent_of_the_mean_size": null, "mean_absolute_difference_in_changes_between_members_as_percent_of_their_mean_size": null}, "PBEsol against r²SCAN": {"on_each_member's_sign": {"agree": 0, "disagree": 0, "too_close_to_tell": 3}, "on_each_pair's_order": {"agree": 0, "disagree": 0, "too_close_to_tell": 3}, "mean_difference": -0.0267, "mean_absolute_difference_as_percent_of_the_mean_size": null, "mean_absolute_difference_in_changes_between_members_as_percent_of_their_mean_size": null}}}]}